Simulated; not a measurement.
{"formula": "SnB2O3F2", "space_group": "P31m", "property": "point defect", "of": {"defect": "Si on B's site"}, "method": {"name": "HSE06 supercell at one k-point, with the atoms held where r²SCAN+rVV10 left them after a search in PBEsol, and corrected for its size", "program": "VASP 6.6.1, with our DFT code for the band gap and the permittivities, and pydefect 0.10.1 for the correction"}, "notes": ["Charges from +1 to −3 were calculated, in a supercell of 96 atoms whose images lie 10.1 Å apart. There, at one mean-value k-point, away from Γ, VASP relaxed 21 defect structures with PBEsol, and then, with r²SCAN+rVV10, the best at each charge that the defect held. A relaxation stops, often at its first step in the second functional, once it is predicted to gain under 4 meV more in the first or 8 meV in the second, and that gain is counted. One that runs out of steps may have up to 50 meV left. The size correction (after Kumagai and Oba) uses a static permittivity of 8.9 to 12.7 by axis.", "Only the nearest neighbours are listed, so longer bonds may be left out.", "The remaining notes are on the crystal's structure and ground state.", "The gap in r²SCAN+rVV10 is typically 20 to 30% too narrow, by our tests."], "caution": "Some of these results are doubtful; see the notes after them.", "structure": {"cell": {"a": 4.497, "c": 4.67}, "sites": [["Sn", "1a", 0, 0, 0], ["B", "2b", "1/3", "2/3", 0.4104], ["O", "3c", 0.3924, 0, 0.3059], ["F", "2b", "1/3", "2/3", 0.7148]], "relaxed_in": "r²SCAN+rVV10", "starting_structure": "a calculated one from the Open Quantum Materials Database"}, "values": {"host_band_gap_eV": 5.8, "stable_charges": null, "transition_levels": [{"charges": "+1/-1", "above_valence_band_eV": 4.5, "below_conduction_band_eV": 1.3}, {"charges": "-1/-3", "above_valence_band_eV": null, "below_conduction_band_eV": null}]}, "ground_state": {"method": "r²SCAN+rVV10", "program": "our DFT code", "energy_above_hull_meV_per_atom": 0, "magnetic_order": "none"}, "notes_on_the_results": {"notes": ["VASP then ran HSE06 on five of the defect's structures and on the perfect cell, with the atoms held. Those are the states that were stable in r²SCAN or might become so, and the hybrid hasn't tested any other charge. The valence-band top is the perfect cell's highest level, moved by r²SCAN's step from its k-point to the true top, and the gap of 5.8 eV is HSE06's by our DFT code. These values leave out spin–orbit coupling, which narrows the ground state's gap by 0.05 eV.", "The study in r²SCAN has these doubts. At a charge of −3, but for the move of the conduction-band bottom to HSE06's, electrons are bound hardly more deeply than in the perfect crystal, if at all, and may lie on the host. So that charge isn't counted. Whether a charge more negative than −1 is stable isn't known, since that turns on an energy that this method can't give. The hybrid ran only on its structures, so a level beside a charge of −3 isn't settled here either.", "As the Fermi level rises through the gap, the defect's charge seems to go from +1 to −1, then −3. (+1/−1) lies 4.50 eV above the valence-band top and 1.30 eV below the conduction-band bottom. It takes more than one electron at once (negative U), and there the charge 0 lies 0.65 eV higher. (−1/−3) isn't settled, and came out 4.86 eV above the valence-band top and 0.94 eV below the conduction-band bottom. It takes more than one electron at once, but there the charge −2 lies 0.04 eV higher, so near that a negative U isn't shown.", "Counting from the valence-band top, the study from r²SCAN+rVV10's energies, in the same gap, has (+1/−1) at 4.44 eV; (−1/−3) at 4.81 eV. Not all of that study's levels are settled.", "At a charge of +1, it has 1 F at 1.59 Å and 3 O at 1.60 Å, where B had 1 F at 1.42 Å and 3 O at 1.47 Å. At a charge of −1, it has 3 O at 1.73 to 1.79 Å and 1 F at 1.74 Å, where B had 1 F at 1.42 Å and 3 O at 1.47 Å, and lies 0.5 Å off the site, and one F atom has moved 1.2 Å off its site. At a charge of −3, it has 3 O at 1.72 to 1.83 Å and 1 F at 1.81 Å, where B had 1 F at 1.42 Å and 3 O at 1.47 Å, and one F atom has moved 2.1 Å off its site.", "HSE06 often makes so wide a gap too narrow, by a few tenths of an eV or, in the widest, by over 2 eV, so levels may lie further from one edge or both than is given, and one just inside the true gap may be missed."], "on_the_method": {"known_error": "Twenty donors' levels were 0.13 eV from measured ones on average, but the eight deeper than 0.1 eV were 0.3 off and the worst 1.2."}}, "run_times": {"this_property": ["Our DFT code, r²SCAN single point (8 atoms, 5×5×5 k-mesh): 3 s on 4 vCPUs (Intel Xeon 6975P-C).", "Our DFT code, r²SCAN single point (8 atoms, 648 k-points): 11 s on 4 vCPUs (Intel Xeon).", "Our DFT code, r²SCAN single point with band energies, 3 runs (8 atoms): from 6 s (5×5×5 k-mesh, bands at 24 k-points) to 11 s (5×5×5 k-mesh, bands at 108 k-points) on 4 vCPUs (Intel Xeon), summing to 24 s.", "Our DFT code, HSE06 single point with band energies (8 atoms, 81 k-points, bands at 3 k-points): 16 s on 16 vCPUs (Intel Xeon).", "Our DFT code, r²SCAN DFPT Γ-point phonons, permittivity and Born charges with their ground state (8 atoms, 5×5×5 k-mesh, further k-points of its own for the field's response): 33 s on 4 vCPUs (Intel Xeon).", "pydefect, finite-size charge corrections, 28 runs: 2 to 4 s each on 4 vCPUs (AMD EPYC), summing to 72 s.", "Its runs, timed or not, include those on the perfect crystal, and the semilocal search for the defect's structures."]}}